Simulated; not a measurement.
{"formula": "Ba2MgWN4", "space_group": "Pmmn", "property": "elastic stiffness", "method": {"name": "r²SCAN, from the stresses under strains of about 1% with the atoms relaxed, at 0 K", "program": "dft", "known_error": "In our tests of r²SCAN on semiconductors and insulators without moments, the bulk modulus was typically 6% from the measured one (167 crystals), and the shear modulus 4%, mostly too high (57)."}, "notes": ["The constants are the independent ones, in Voigt's notation, with x along a and y in the plane of a and b.", "The values leave out spin–orbit coupling.", "The remaining notes are on the crystal's structure and ground state.", "The gap in r²SCAN is typically 20 to 30% too narrow, by our tests."], "values": {"bulk_modulus_GPa": null, "shear_modulus_GPa": null, "young_modulus_GPa": null, "poisson_ratio": null, "elastically_stable": false, "elastic_constants_GPa": {"C11": 189, "C12": 36.3, "C13": 50.7, "C22": 141, "C23": 61.4, "C33": 170, "C44": -27.4, "C55": 44.6, "C66": 51.0}, "density_g_per_cm3": 6.24}, "structure": {"origin_choice": 2, "cell": {"a": 6.089, "b": 7.202, "c": 6.541}, "sites": [["Ba", "4e", 0.25, -0.0004, 0.2453], ["Mg", "2a", 0.25, 0.25, 0.6912], ["W", "2b", 0.25, 0.75, 0.6872], ["N", "4e", 0.25, 0.5237, 0.8342], ["N", "4f", 0.5078, 0.25, 0.4851]], "relaxed_in": "r²SCAN", "starting_structure": "a calculated one from the Alexandria database"}, "ground_state": {"method": "r²SCAN", "program": "dft", "energy_above_hull_meV_per_atom": 39, "magnetic_order": "none"}, "notes_on_the_results": {"notes": ["The crystal is mechanically unstable, and has no moduli: the strain ε₄ lowers its energy."]}, "run_times": {"this_property": ["r²SCAN relaxation in a fixed cell for the elastic constants, 7 runs (16 atoms, 72 k-points): from 7 s (1 step) to 17 s (6 steps) on 16 vCPUs (AMD EPYC), summing to 87 s."]}}